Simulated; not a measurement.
{"formula": "Ti6CTe", "space_group": "R-3m", "property": "relaxed structure and formation energy", "method": {"name": "r²SCAN", "program": "dft", "known_error": "On alloys and other crystals with few anions or none in our tests, it missed measured formation enthalpies by 0.05 eV per atom and volumes by 1.5% on average. Its competing phases and elements may have used any of our builds. Put on one zero, their energies agreed within 0.13 meV per atom in nine of ten, but about one magnetic run in fifty ended in another state."}, "notes": ["A learned potential took the relaxation's first steps, and DFT finished it. No distortion of lower symmetry was looked for, except any that an order of spins or orbitals brings, so the crystal may be unstable against one.", "The values with spin–orbit coupling rest on a further run, with no atom moved. All the others leave it out.", "The hull is built from a list of measured and predicted phases of these elements, in the same method. Most of those were relaxed by a learned potential and then loosely by DFT, which in a few left the potential's cell as it was.", "In our tests the cohesive energies of 22 transition metals missed by 0.4 eV per atom on average, and a compound carries its elements' errors in proportion.", "The states at the Fermi level are averaged over about 0.1 eV.", "The formation energy is relative to ω-Ti (lower in r²SCAN than its usual form), graphite and trigonal Te.", "Our list of phases has no other structure of this formula, so none was compared."], "structure": {"cell": {"a": 8.041, "c": 7.017}, "sites": [["Ti", "18h", 0.1279, 0.8721, 0.1493], ["C", "3a", 0, 0, 0], ["Te", "3b", 0, 0, 0.5]], "relaxed_in": "r²SCAN", "before_relaxation": {"source": "a calculated one from the Alexandria database", "space_group": "R-3m", "cell": {"a": 8.064, "c": 7.055}, "sites": [["Ti", "18h", 0.1279, 0.8721, 0.1493], ["C", "3a", 0, 0, 0], ["Te", "3b", 0, 0, 0.5]]}}, "values": {"formation_energy_eV_per_atom": -0.413, "energy_above_hull_meV_per_atom": 90, "cohesive_energy_eV_per_atom": 5.16, "band_gap_eV": 0.0, "states_at_fermi_level_per_eV_per_atom": 0.65, "unenhanced_sommerfeld_coefficient_mJ_per_K2_per_mol_of_atoms": 1.54, "density_g_per_cm3": 5.41, "volume_Å3_per_atom": 16.37, "magnetic_order": "none", "formation_energy_with_spin_orbit_eV_per_atom": -0.41, "band_gap_with_spin_orbit_eV": 0.0, "states_at_fermi_level_with_spin_orbit_per_eV_per_atom": 0.65, "dimensions_of_bonding": 3, "is_polar": false, "nearest_neighbours_Å": {"Ti–C": 2.07, "Ti–Te": 2.86}, "neighbours": {"Ti": "1 C at 2.07 Å, 11 Ti at 2.75 to 3.43 Å and 2 Te at 2.86 and 3.04 Å", "C": "6 Ti at 2.07 Å [CTi₆ octahedron, angles 83 to 97°]", "Te": "12 Ti (6 at 2.86 and 6 at 3.04 Å) [distorted TeTi₁₂ icosahedron]"}, "lowest_mixture_of_other_formulas": [{"formula": "Ti", "share_of_atoms": 0.406}, {"formula": "Ti3C2", "space_group": "Fddd", "share_of_atoms": 0.312, "formation_energy_eV_per_atom": -0.903, "structure_is_from": "Alexandria"}, {"formula": "Ti5Te4", "space_group": "I4/m", "share_of_atoms": 0.281, "formation_energy_eV_per_atom": -0.788, "structure_is_from": "the Materials Project"}], "energy_above_that_mixture_meV_per_atom": 90}, "notes_on_the_results": {"notes": ["Through its 1 C and 2 Te, Ti shares edges with 3 Ti, and corners with 21 Ti (Ti–C/Te–Ti 60 to 180°).", "No lower state came from starting with parallel or opposed spins."]}, "run_times": {"relaxation_and_ground_state": ["The learned potential PET-MAD, first guess at the structure, which DFT may not use (8 atoms): 17 s on 4 vCPUs (AMD EPYC).", "r²SCAN single point, 8 runs (8 atoms): from 7 s (100 k-points, spin-polarised) to 20 s (7×7×7 k-mesh, spin-polarised, light settings) on 4 vCPUs (AMD EPYC), summing to 87 s.", "r²SCAN single point, 4 runs (spin-polarised, light settings): from 9 s (16 atoms, 175 k-points) to 15 s (8 atoms, 7×7×7 k-mesh) on 16 vCPUs (AMD EPYC), summing to 46 s.", "r²SCAN relaxation (8 atoms, 7×7×7 k-mesh, 6 steps): 7 s on 16 vCPUs (AMD EPYC).", "r²SCAN single point with band energies (8 atoms, 325 k-points, bands at 185 k-points): 9 s on 16 vCPUs (AMD EPYC).", "r²SCAN single point with density of states (8 atoms, 175 k-points, 1,400-point k-mesh for the density of states): 13 s on 4 vCPUs (AMD EPYC).", "r²SCAN+SOC single point with density of states (8 atoms, 175 k-points, 1,400-point k-mesh for the density of states): 18 s on 16 vCPUs (AMD EPYC).", "Together these used 29 vCPU-minutes."]}}